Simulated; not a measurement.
{"formula": "Y2Mo3O12", "space_group": "Pba2", "property": "Seebeck coefficient against doping and temperature", "of": {"carriers": "holes"}, "method": {"name": "Boltzmann equation at a constant relaxation time, on HSE06's bands without spin–orbit coupling, as our own script fitted them to its levels and r²SCAN's", "program": "The DFT code and BoltzTraP2 26.3.1", "known_error": "In our only tests with gaps over 1 eV in r²SCAN, on three oxides and TiCoSb, whose gaps reach 2.2 eV, it fell short of all 14 measured coefficients, typically by a third. Those tests were with spin–orbit coupling. Our checks add no k-points between the lines that a note describes, so a value can occasionally be off by several times what they show, above all where many bands cross near an edge, as in a supercell."}, "notes": ["Each mass is that of one parabolic band with as many holes and the same conductivity or Seebeck coefficient.", "The values without an axis are for grains of all orientations side by side.", "While one sign of carrier conducts, the coefficient depends on how the relaxation time changes with energy, and not on its length. The second set of values has scattering in proportion to the density of states, which in doped crystals missed measurements by more, nearly always falling short, and sometimes had the wrong sign.", "Doping only moves the Fermi level in the static crystal's bands, which is crude at 10²¹ per cm³. Phonon drag and polarons are left out, and whether the crystal can be so doped or so heated isn't calculated.", "The remaining notes are on the crystal's structure and ground state.", "A real form can lie above another if it is made at high pressure or temperature. DFT can also misrank two forms, as r²SCAN puts rutile above anatase, and hcp Co above bcc.", "In a wide-gap oxide of Ti, V, Nb, Ta, Mo or W, the gap in r²SCAN is typically 0 to 15% below the measured edge of absorption, by our tests."], "caution": "Some of these results are doubtful; see the notes after them.", "values": {"net_doping_per_cm3": [1e+18, 1e+19, 1e+20, 1e+21], "seebeck_coefficient_microvolt_per_K": {"300 K": [811, 613, 414, 215], "600 K": [856, 657, 458, 259], "900 K": [877, 678, 480, 280]}, "seebeck_coefficient_with_scattering_by_density_of_states_microvolt_per_K": {"300 K": [869, 671, 472, 274], "600 K": [885, 686, 488, 285], "900 K": [888, 690, 491, 289]}, "seebeck_coefficient_by_axis_microvolt_per_K": {"a": {"300 K": [797, 598, 400, 199], "600 K": [829, 631, 432, 231], "900 K": [845, 646, 448, 247]}, "b": {"300 K": [834, 636, 437, 239], "600 K": [865, 667, 468, 267], "900 K": [876, 677, 478, 277]}, "c": {"300 K": [null, null, null, null], "600 K": [927, 728, 530, 336], "900 K": [955, 756, 558, 358]}}, "conductivity_over_relaxation_time_1e18_per_ohm_m_s": {"300 K": [0.00055, 0.0055, 0.055, 0.52], "600 K": [0.00048, 0.0048, 0.048, 0.47], "900 K": [0.00045, 0.0045, 0.045, 0.45]}, "conductivity_over_relaxation_time_by_axis_1e18_per_ohm_m_s": {"a": {"300 K": [0.00093, 0.0093, 0.093, 0.86], "600 K": [0.00069, 0.0069, 0.069, 0.66], "900 K": [0.00057, 0.0057, 0.057, 0.54]}, "b": {"300 K": [0.00057, 0.0057, 0.057, 0.56], "600 K": [0.00058, 0.0058, 0.058, 0.58], "900 K": [0.00055, 0.0055, 0.055, 0.55]}, "c": {"300 K": [null, null, null, null], "600 K": [0.00018, 0.0018, 0.018, 0.18], "900 K": [0.00024, 0.0024, 0.024, 0.25]}}, "fermi_level_below_the_valence_band_top_eV": {"300 K": [-0.2, -0.14, -0.08, -0.02], "600 K": [-0.43, -0.32, -0.2, -0.07], "900 K": [-0.67, -0.49, -0.31, -0.13]}, "conductivity_mass_in_electron_masses": {"300 K": [51, 51, 51, 54], "600 K": [58, 58, 58, 60], "900 K": [62, 62, 62, 63]}, "seebeck_mass_in_electron_masses": {"300 K": [12, 12, 12, 11], "600 K": [8.2, 8.2, 8.2, 7.9], "900 K": [6.5, 6.5, 6.5, 6.2]}, "highest_power_factor_over_relaxation_time_1e10_W_per_m_K2_s": {"300 K": 2.4, "600 K": 3.2, "900 K": 3.5}, "doping_at_that_power_factor_per_cm3": {"300 K": 1e+21, "600 K": 1e+21, "900 K": 1e+21}, "seebeck_coefficient_at_that_power_factor_microvolt_per_K": {"300 K": 215, "600 K": 259, "900 K": 280}, "gap_of_these_bands_eV": 5.03}, "structure": {"cell": {"a": 10.319, "b": 10.353, "c": 10.601}, "sites": [["Y", "4c", 0.0067, 0.1876, 0], ["Y", "4c", 0.1878, 0.5038, 0.4744], ["Mo", "4c", 0.0026, 0.7937, 0.38], ["Mo", "4c", 0.205, 0.5119, 0.0936], ["Mo", "4c", 0.2422, 0.7563, 0.7368], ["O", "4c", 0.0065, 0.3726, 0.4284], ["O", "4c", 0.0224, 0.1951, 0.2166], ["O", "4c", 0.1188, 0.1168, 0.4566], ["O", "4c", 0.1141, 0.3854, 0.0278], ["O", "4c", 0.122, 0.8291, 0.8306], ["O", "4c", 0.1279, 0.9945, 0.0476], ["O", "4c", 0.1446, 0.1807, 0.837], ["O", "4c", 0.1546, 0.665, 0.0419], ["O", "4c", 0.1589, 0.8475, 0.4185], ["O", "4c", 0.1695, 0.6421, 0.6363], ["O", "4c", 0.1823, 0.3746, 0.6427], ["O", "4c", 0.1921, 0.5105, 0.2583]], "relaxed_in": "r²SCAN", "starting_structure": "a measured one from the Crystallography Open Database"}, "ground_state": {"method": "r²SCAN", "program": "dft", "energy_above_hull_meV_per_atom": 7, "magnetic_order": "none"}, "notes_on_the_results": {"notes": ["The holes are so heavy that they may hop rather than move in bands, which the calculation assumes.", "The bands are r²SCAN's, corrected by a fit to HSE06's own levels at 34 k-points. Near the edges the fit misses a point that is left out of it by about 1 meV, on average.", "The bands have a gap of 5.03 eV, against a gap of 3.98 eV in r²SCAN.", "Within 0.3 eV of their top, the valence bands have maxima at the zone-boundary point k = (0, 0.5, 0.5) (one valley), at the zone-boundary point k = (0, 0.5, 0) (one valley), at the zone-boundary point k = (0, 0, 0.5) (one valley, 0.03 eV lower), at the zone-boundary point k = (0.5, 0.5, 0.5) (one valley, 0.03 eV lower) and further off at other points. Here k is in the reciprocal axes of the conventional cell. Valleys with a barrier of under 15 meV between them count as one. Where two bands cross, the interpolation can make the crossing look like a valley.", "These bands leave out spin–orbit coupling, which in so large a cell could need more than the 108 GiB of memory that we gave a run. It would change the coefficient wherever it splits or moves a band's edge. In the DFT code's r²SCAN, the bands have a gap of 3.98 eV with it, and a gap of 3.98 eV without.", "The sums count the calculated bands' states within 1.2 eV of the band edges, with BoltzTraP2's limit on the Fermi function's argument (fd._FD_XMAX) set to 60. For the second set, our script finds the mean squared velocity at each energy in bins of 0.005 meV, on up to eight randomly shifted k-meshes.", "BoltzTraP2 interpolated the bands from 207 k-points that symmetry leaves distinct, and misses further points near the edges by about 1 meV. The crystal's lattice planes lie up to 10.6 Å apart, so each k-point near a band edge was put on a line of 16 across the zone, at right angles to those planes. As a check, the sums were repeated with lines of half as many, and with a Fourier series that is smoother from one line to the next, each time with other random shifts. That changes the given tables of Seebeck coefficients and conductivities by 4% or less, with a coefficient's size taken as at least 86 μV/K and at most 500. Any that it changes by over 5%, or doesn't give, is null, as is an axis's coefficient wherever its conductivity is. So is any mass or power factor that rests on one, or itself changes by over 10%, or whose best doping isn't settled.", "The highest power factor is sought among the dopings of 10¹⁷ to 10²¹ per cm³ that give the coefficient the carriers' own sign, and leave the Fermi level within 0.5 eV of the gap. At 300, 600 and 900 K it is still rising at one of those limits.", "The remaining notes are on the crystal's structure and ground state.", "The crystal lies 7 meV per atom above another structure of this formula, one built by analogy with a form of Sm₂Mo₃O₁₂, in space group C2/c."]}, "run_times": {"this_property": ["r²SCAN single point with band energies, 4 runs (68 atoms, 3×3×3 k-mesh): from 34 s (bands at 4 k-points) to 2.2 min (bands at 31 k-points) on 16 vCPUs (Intel Xeon), summing to 5.7 min.", "Gaussian-process model of a hybrid's correction to the bands, 3 runs: 1 s each on 4 vCPUs, summing to 3 s.", "HSE06 single point with band energies, 5 runs (68 atoms, 4 k-points, bands at 6 k-points, light settings): 1.7 to 2.4 min each on 32 vCPUs (Intel Xeon), summing to 9.5 min.", "r²SCAN single point with band energies, 4 runs (68 atoms, 3×3×3 k-mesh, bands at 43 k-points): 2.0 to 5.6 min each on 16 vCPUs (Intel Xeon), summing to 16 min.", "BoltzTraP2, band interpolation and Boltzmann transport, 3 runs (68 atoms, 72 bands): from 19 s to 30 s (both of those: 207 irreducible k-points) on 4 vCPUs (AMD EPYC), summing to 73 s.", "BoltzTraP2, band interpolation and search for valleys (68 atoms, 72 bands, 41 irreducible k-points): 3 s on 4 vCPUs (AMD EPYC).", "Together these used 11 vCPU-hours."]}}